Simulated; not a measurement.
{"formula": "ReSi", "space_group": "P2_13", "property": "relaxed structure and ground state", "method": {"name": "revPBE+D3", "program": "dft", "in_general": "The crystal is relaxed with density functional theory in a plane-wave PAW code, using revPBE+D3, with spin. That is revPBE, a GGA functional, with the D3(BJ) correction for dispersion forces. DFT starts from a learned potential's guess (PET-MAD or PET-OMat) where that lies near the starting structure, and from the starting structure too where the guess goes far. A few collinear magnetic orders are tried wherever a moment survives, and the relaxation keeps the starting symmetry unless such an order lowers it. All this is at 0 K, for perfectly ordered crystals, without zero-point energy, spin–orbit coupling or a Hubbard U."}, "values": {"volume_Å3_per_atom": 13.24, "density_g_per_cm3": 13.44, "formation_energy_eV_per_atom": -0.459, "band_gap_eV": 0.0, "magnetic_order": "none"}, "structure": {"cell": {"a": 4.731}, "sites": [["Re", "4a", 0.1132, 0.1132, 0.1132], ["Si", "4a", 0.4048, 0.4048, 0.4048]], "relaxed_in": "revPBE+D3", "starting_structure": "a measured one from the Crystallography Open Database", "before_relaxation": {"space_group": "P2_13", "cell": {"a": 4.775}, "sites": [["Re", "4a", 0.11, 0.11, 0.11], ["Si", "4a", 0.41, 0.41, 0.41]]}}, "measured": ["Measured at an unlisted temperature: a = 4.775 Å (McNees and Searcy, Journal of the American Chemical Society 77, 5290, 1955; COD 4124670). The relaxed volume is 2.7% smaller. In the measured cell, the relaxed fractional coordinates put every atom within 0.05 Å of its measured place."], "notes_on_the_results": {"notes": ["Relaxed ReSi: space group P2_13, 8 atoms in the primitive cell, 13.24 Å³ per atom, 13.44 g/cm³", "Neighbours: Re has 7 Si (1 at 2.39, 3 at 2.49 and 3 at 2.64 Å) and 6 Re at 2.90 Å. Si has 7 Re (1 at 2.39, 3 at 2.49 and 3 at 2.64 Å). The shortest Si–Si distance is 2.92 Å.", "Formation energy: −0.459 eV per atom, from hcp Re (space group P6_3/mmc) and Si (space group Fd-3m).", "Magnetism: no moments. No lower state came from starting with parallel or opposed spins.", "Band gap (revPBE+D3): none, so it is a metal. The density of states at the Fermi level, averaged over about 0.1 eV, is 0.64 per eV per atom."]}, "run_times": {"this_calculation": ["revPBE+D3 single point, 7 runs (8 atoms): from 4 s (5×5×5 k-mesh, spin-polarised) to 15 s (432 k-points, spin-polarised, light settings) on 4 vCPUs (AMD EPYC), summing to 54 s.", "revPBE+D3 single point, 4 runs (16 atoms, spin-polarised, light settings): from 5 s (6×6×6 k-mesh) to 16 s (216 k-points) on 16 vCPUs, summing to 42 s.", "revPBE+D3 relaxation (8 atoms, 432 k-points, 6 steps): 8 s on 4 vCPUs (AMD EPYC).", "revPBE+D3 single point with band energies (8 atoms, 432 k-points, bands at 121 k-points): 9 s on 4 vCPUs (AMD EPYC).", "s-dftd3, D3 dispersion energies at several volumes (8 atoms): 1 s on 4 vCPUs (Intel Xeon).", "Together these used 16 vCPU-minutes."]}}